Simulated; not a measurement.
{"step": "Al(CH3CH(CH2)CH3)3Cl* → Al(CH3CH(CH2)CH3)2Cl* + CH3CH(CH2)CH3*", "abbreviations": {"CH3CH(CH2)CH3": "isobutyl, C4H9"}, "face": "Al₃Ti(110)", "about": "Part of a network of reactions for the thermal atomic layer deposition of Al3Ti on itself. The slab was cut from the crystal at rev-vdW-DF2's lattice (a = 3.833, c = 8.610 Å), and is 8.1 Å thick, with its lowest 57% of atoms held and Al outermost. In rev-vdW-DF2 it had the lowest surface energy of 23 endings of 9 low-index faces that aren't polar, each in its smallest cell, at chemical potentials midway between those of the film's equilibria with its two neighbouring solids. In rev-vdW-DF2's tests of this slab with Cl, CO and an adatom, a finer k-mesh than the energies' moved an energy of adsorption by up to 0.03 eV (1.9%), a wider cell (where the site was the same) by 0.007 eV (0.5%), and more held layers by 0.07 eV (4.5%), where the percentages are of those energies' mean size.", "method": "Plane-wave PAW DFT in our DFT code. rev-vdW-DF2 made the structures and vibrations, from starts that learned potentials proposed, and r²SCAN+rVV10, optB88-vdW and RPBE are single points on those structures. optB88-vdW is close kin to rev-vdW-DF2, so their agreement shows little, and RPBE has no dispersion, so it binds large fragments too weakly. A star marks what is adsorbed. Each fragment is alone in its cell on a clean face, where a film that grows is crowded and rough. Energies are electronic, with no zero-point energy unless they say so. The slab is Al88Ti24, with its lowest 64 atoms held, in a cell of 1.87 nm² by 27.5 Å, with a dipole correction. Its k-mesh is 2×2 shifted for structures and 2×2 shifted for energies, which are extrapolated from a Gaussian smearing of 0.2 eV. Each energy had a search for lower electronic states. rev-vdW-DF2's also tested for a magnet, and the other methods have spin only where it found one. Wavenumbers are with the slab held still, so by the reduced mass the stretch of a bond to one of its atoms is too low, by up to about half where that atom is much the lighter. Reactants and products are each at their lowest found, and apart, from runs that aren't among those timed here. Atoms count as bonded within 1.22 times the sum of their covalent radii plus 0.1 Å, and hollows of different stacking aren't told apart.", "search": "The learned potential PET-MAD began 18 scans and 40 guesses with the bonds half made, and refined the lowest, which it also tried at 24 other places. Another learned potential climbed from 32 copies of the lowest tops. A second search began from a low pose of Al(CH3CH(CH2)CH3)3Cl* that DFT had relaxed, and DFT also tried pulling that apart. DFT tried 4 of the lowest paths, and a lower one may exist. Moves between sites and conformers are taken to be faster than the step. One calculator jumped between all these structures, which is the likely cause of any warning on its trajectory's energy.", "known_errors": ["Against 15 barriers of small molecules on Ru, Rh, Ir and NiAl, derived from measurements (three are those of functionals that match molecular beams, one of them RPBE), the mean absolute error was 0.41 eV (46% of the mean size) in rev-vdW-DF2, 0.50 (55%) in r²SCAN+rVV10, 0.35 (39%) in optB88-vdW and 0.16 (18%) in RPBE. On average rev-vdW-DF2 put the 7 from the gas 0.56 eV (77%) too low, the 5 splittings on the surface 0.29 eV (31%) too low and the 3 recombinations 0.28 eV (22%) too high. In rev-vdW-DF2, 29 differences between them of over 0.2 eV (0.87 on average) were 58% off, and 86% had the right sign. So rev-vdW-DF2 missed our pass mark (0.2 eV and 25%, with differences under 50% off and 85% right in sign). RPBE met it. Trends between faces are barely tested. No measured case had a halogen, a precursor or a large ligand, or was on Mo or a silicide.", "In all 26 whole reactions that were checked against tabulated enthalpies (of metal halides, carbonyls and RuO₄), all four methods put the way from the gaseous precursor to the film too far uphill, by a mean 1.6 to 1.9 eV a molecule (47% to 57% of the mean size). Their spread doesn't show this error, and how it's shared among the steps is unknown.", "A random 162 steps were searched again on PET-MAD alone, about three times as hard and from another seed. In rev-vdW-DF2 its top was over 0.1 eV lower (about 14% of a typical barrier) in 24, and that much higher in 11. Only 10 of the lower ones were converged saddles that lead to the products, and those were at most 0.5 eV lower.", "As a test of the program alone, VASP made r²SCAN+rVV10 single points on the same structures for 1099 steps of smaller fragments without spin. Its barriers differed from our DFT code's by a mean 0.004 eV (0.6% of their mean size), and by at most 0.03."], "outcome": "On the lowest proposed path DFT found no saddle, and its start relaxed straight to the products. The top is no stationary point: DFT relaxed it with its reacting coordinates held where PET-MAD's path was highest, and with springs on any other bond within the adsorbate that was about to part.", "top_above_the_reactants_eV": {"rev-vdW-DF2": 0.32, "r²SCAN+rVV10": 0.41, "optB88-vdW": 0.3, "RPBE": 0.4, "range": "0.11 eV, 31% of their mean size (0.11 eV without RPBE)"}, "reaction_energy_eV": {"rev-vdW-DF2": -0.37, "r²SCAN+rVV10": -0.45, "optB88-vdW": -0.2, "RPBE": -0.23, "range": "0.25 eV, 80% of their mean size (0.25 eV without RPBE)", "signs": "agree"}, "rates": {"about": "By transition-state theory, at kT/h over the highest in free energy of the top and the two sides, with no tunnelling, diffusion or count of equivalent paths. Where two fragments meet, a constant is per site, and is to be multiplied by both coverages. The adsorbate's atoms vibrate harmonically on a rigid slab, with imaginary modes and those under 50 cm⁻¹ raised to that, which understates the entropy of what is loosely bound.", "°C": [200, 300, 400], "forward": {"rev-vdW-DF2_zero_point_change_to_the_top_eV": 0.0, "rev-vdW-DF2_prefactor_over_the_top_at_300_°C_per_s": "5.6e+12", "log10_rate_constant_per_s": {"rev-vdW-DF2": [9.3, 9.9, 10.4], "r²SCAN+rVV10": [8.3, 9.1, 9.7], "optB88-vdW": [9.5, 10.1, 10.5], "RPBE": [8.4, 9.2, 9.7], "range": [1.2, 1.0, 0.8], "range_without_RPBE": [1.2, 1.0, 0.8]}}, "backward": {"rev-vdW-DF2_zero_point_change_to_the_top_eV": 0.01, "rev-vdW-DF2_prefactor_over_the_top_at_300_°C_per_s": "5.1e+12", "log10_rate_constant_per_s": {"rev-vdW-DF2": [5.3, 6.6, 7.5], "r²SCAN+rVV10": [3.5, 5.1, 6.2], "optB88-vdW": [7.2, 8.2, 8.9], "RPBE": [5.9, 7.1, 7.9], "range": [3.7, 3.1, 2.7], "range_without_RPBE": [3.7, 3.1, 2.7]}}}, "in_rev-vdW-DF2": {"apart": {"Al(CH3CH(CH2)CH3)3Cl*": "Cl to 1 Al", "Al(CH3CH(CH2)CH3)2Cl*": "Al to 3 Al and 1 Ti; C to 1 Al; Cl to 1 Al", "CH3CH(CH2)CH3*": "C to 1 Al"}, "along_the_path": {"top": {"eV_against_the_top_on_the_structures_mesh": 0.0, "parting_Al1–C2_Å": 3.09, "bonded": "C to 1 Al; Cl to 1 Al"}, "after": {"eV_against_the_top_on_the_structures_mesh": -0.02, "parting_Al1–C2_Å": 2.98, "bonded": "C to 1 Al"}}, "at_the_top": {"bonds_to_the_slab_Å": {"C2–Al(s)": [2.06], "Cl41–Al(s)": [2.84]}, "own_bonds_Å": {"C2–C5": 1.54, "C5–C7": 1.53, "C5–C11": 1.53, "Al1–C15": 1.96, "C15–C18": 1.55, "C18–C20": 1.53, "C18–C24": 1.53, "Al1–C28": 1.97, "C28–C31": 1.55, "C31–C33": 1.53, "C31–C37": 1.53, "Al1–Cl41": 2.19}, "bader_charge_e": -0.89, "bader_charges_e": {"Al1": 2.22, "C2": -0.62, "C5": 0.08, "C7": 0.02, "C11": 0.01, "C15": -0.7, "C18": 0.08, "C20": 0.02, "C24": 0.01, "C28": -0.7, "C31": 0.08, "C33": 0.02, "C37": 0.02, "Cl41": -0.86}, "work_function_eV": {"clean": 4.31, "with_it": 3.98}, "largest_move_of_a_slab_atom_Å": 0.29, "wavenumbers_cm-1": "7 23 28 37 44 46 53 59 65 69 75 92 94 103 119 127 141 155 186 206 225 231 239 248 252 274 297 312 352 365 370 379 391 395 422 437 535 594 616 641 654 662 793 805 808 889 893 895 909 933 936 936 937 938 953 972 1000 1010 1051 1062 1101 1138 1141 1156 1162 1162 1168 1176 1181 1280 1287 1290 1293 1294 1299 1342 1344 1345 1360 1363 1363 1386 1388 1391 1425 1429 1430 1431 1434 1435 1443 1446 1447 1448 1452 1453 2747 2753 2779 2853 2903 2905 2909 2915 2915 2916 2922 2924 2924 2944 2971 2974 2977 2977 2980 2984 2986 2990 2993 3000 3001 3008 3009", "structure_Å": "Al1 0.00 0.00 4.00; C2 0.36 -2.56 2.30; H3 1.23 -1.87 2.32; H4 -0.52 -2.05 2.74; C5 0.66 -3.87 3.04; H6 1.33 -4.47 2.38; C7 1.41 -3.70 4.36; H8 2.36 -3.17 4.21; H9 0.81 -3.14 5.09; H10 1.63 -4.68 4.81; C11 -0.62 -4.69 3.24; H12 -0.40 -5.68 3.67; H13 -1.31 -4.17 3.91; H14 -1.14 -4.85 2.28; C15 1.86 -0.02 4.62; H16 1.93 0.61 5.52; H17 2.06 -1.05 4.97; C18 2.95 0.41 3.60; H19 2.62 0.13 2.58; C20 4.27 -0.32 3.85; H21 4.66 -0.09 4.85; H22 4.15 -1.41 3.77; H23 5.04 -0.01 3.11; C24 3.16 1.93 3.61; H25 3.56 2.25 4.58; H26 2.23 2.48 3.43; H27 3.89 2.22 2.83; C28 -1.66 -0.76 4.72; H29 -1.95 -0.22 5.65; H30 -1.42 -1.79 5.05; C31 -2.87 -0.78 3.75; H32 -2.50 -0.85 2.70; C33 -3.68 0.52 3.83; H34 -3.06 1.41 3.65; H35 -4.13 0.62 4.83; H36 -4.50 0.52 3.10; C37 -3.78 -1.99 3.97; H38 -3.22 -2.93 3.85; H39 -4.20 -1.97 4.99; H40 -4.61 -1.99 3.26; Cl41 -0.42 1.69 2.67; Al(s) -0.02 -2.74 0.28; Al(s) 0.48 2.23 0.03"}}, "notes": ["Whatever has over nine atoms other than H is in a wider cell than the rest. Each energy is taken against its own cell's clean slab."], "run_times": ["a search for a fragment's poses with the learned potential PET-MAD (153 atoms): 1,207 s on 16 vCPUs (AMD EPYC).", "a search for a step's saddles with the learned potential PET-MAD, 2 runs (153 atoms): 3,198 to 5,089 s each on 16 vCPUs (Intel Xeon).", "rev-vdW-DF2 search for a saddle and its ends in our DFT code, with the learned potential PET-MAD choosing the steps, 3 runs (153 atoms): 3,102 to 5,795 s each on 16 vCPUs (Intel Xeon).", "rev-vdW-DF2 relaxation of a slab in our DFT code (112 atoms): 39 s on 16 vCPUs (AMD EPYC).", "rev-vdW-DF2 single point on a slab in our DFT code, with a search for lower electronic states, 3 runs (112 to 153 atoms): 21 to 210 s each on 16 vCPUs (AMD EPYC).", "r²SCAN+rVV10 single point on a slab in our DFT code, with a search for lower electronic states, 2 runs (112 to 153 atoms): 121 to 136 s each on 16 vCPUs (AMD EPYC).", "optB88-vdW single point on a slab in our DFT code, with a search for lower electronic states, 2 runs (112 to 153 atoms): 41 to 217 s each on 16 vCPUs (AMD EPYC, Intel Xeon).", "RPBE single point on a slab in our DFT code, with a search for lower electronic states, 2 runs (112 to 153 atoms): 27 to 139 s each on 16 vCPUs (AMD EPYC, Intel Xeon).", "searches for saddles and their ends with a learned potential, and not DFT (153 atoms): 25 s on one shared H100.", "rev-vdW-DF2 force constants of an adsorbate by finite differences in our DFT code, 7 runs (153 atoms): 647 to 1,753 s each on 16 vCPUs (AMD EPYC, Intel Xeon)."]}